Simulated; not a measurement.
{"formula": "LaYInAl", "space_group": "P4mm", "property": "relaxed structure and formation energy", "method": {"name": "r²SCAN", "program": "dft", "known_error": "On alloys and other crystals with few anions or none in our tests, it missed measured formation enthalpies by 0.05 eV per atom and volumes by 1.5% on average. Its competing phases and elements may have used any of our builds. Put on one zero, their energies agreed within 0.13 meV per atom in nine of ten, but about one magnetic run in fifty ended in another state."}, "notes": ["A learned potential took the relaxation's first steps, and DFT finished it. No distortion of lower symmetry was looked for, except any that an order of spins or orbitals brings, so the crystal may be unstable against one.", "The hull is built from a list of measured and predicted phases of these elements, in the same method. Most of those were relaxed by a learned potential and then loosely by DFT, which in a few left the potential's cell as it was.", "In our tests the cohesive energies of 22 transition metals missed by 0.4 eV per atom on average, and a compound carries its elements' errors in proportion.", "The states at the Fermi level are averaged over about 0.1 eV.", "Our list of phases has no other structure of this formula, so none was compared."], "values": {"formation_energy_eV_per_atom": -0.518, "energy_above_hull_meV_per_atom": 65, "cohesive_energy_eV_per_atom": 4.03, "band_gap_eV": 0.0, "states_at_fermi_level_per_eV_per_atom": 0.53, "unenhanced_sommerfeld_coefficient_mJ_per_K2_per_mol_of_atoms": 1.24, "density_g_per_cm3": 5.66, "volume_Å3_per_atom": 27.11, "magnetic_order": "none", "dimensions_of_bonding": 3, "is_polar": true, "nearest_neighbours_Å": {"Y–Al": 3.15, "Y–In": 3.21, "La–Al": 3.33}, "neighbours": {"La": "4 Al at 3.33 Å, 4 In at 3.43 Å, 1 Y at 3.67 Å and 4 La at 3.77 Å", "Y": "4 Al at 3.15 Å, 4 In at 3.21 Å and 1 La at 3.67 Å", "In": "4 Y at 3.21 Å, 4 La at 3.43 Å and 1 Al at 3.47 Å", "Al": "4 Y at 3.15 Å, 4 La at 3.33 Å and 1 In at 3.47 Å"}, "shortest_distances_of_other_pairs_Å": {"Y–Y": 3.77, "In–In": 3.77, "Al–Al": 3.77}, "lowest_mixture_of_other_formulas": [{"formula": "La2Y3In4", "space_group": "P2_1/c", "share_of_atoms": 0.562, "formation_energy_eV_per_atom": -0.635, "structure_is_by_analogy": true}, {"formula": "LaAl", "space_group": "Cmcm", "share_of_atoms": 0.25, "formation_energy_eV_per_atom": -0.466, "structure_is_from": "the Materials Project"}, {"formula": "YAl2", "space_group": "Fd-3m", "share_of_atoms": 0.188, "formation_energy_eV_per_atom": -0.581, "structure_is_from": "the Materials Project"}], "energy_above_that_mixture_meV_per_atom": 65}, "structure": {"cell": {"a": 3.771, "c": 7.626}, "sites": [["La", "1a", 0, 0, 0], ["Y", "1a", 0, 0, 0.4811], ["In", "1b", 0.5, 0.5, 0.7164], ["Al", "1b", 0.5, 0.5, 0.2617]], "relaxed_in": "r²SCAN", "before_relaxation": {"source": "a calculated one from the Alexandria database", "space_group": "P4mm", "cell": {"a": 3.751, "c": 7.701}, "sites": [["La", "1a", 0, 0, 0], ["Y", "1a", 0, 0, 0.4781], ["In", "1b", 0.5, 0.5, 0.7178], ["Al", "1b", 0.5, 0.5, 0.2575]]}}, "notes_on_the_results": {"notes": ["The formation energy is relative to double hcp La, hcp Y (ferromagnetic in r²SCAN, unlike the real metal; the moments lower that metal by about 40 meV per Y atom), tetragonal In and fcc Al.", "No lower state came from starting with parallel or opposed spins."]}, "run_times": {"relaxation_and_ground_state": ["The learned potential PET-MAD, first guess at the structure, which DFT may not use (4 atoms): 13 s on 4 vCPUs (AMD EPYC).", "r²SCAN single point, 12 runs: from 6 s (4 atoms, 300 k-points, light settings) to 23 s (8 atoms, 196 k-points, spin-polarised, light settings) on 4 vCPUs (AMD EPYC), summing to 2.6 min.", "r²SCAN relaxation (4 atoms, 384 k-points, 6 steps): 17 s on 4 vCPUs (AMD EPYC).", "r²SCAN relaxation (4 atoms, 1,960 k-points, 5 steps): 16 s on 16 vCPUs (AMD EPYC).", "r²SCAN single point with band energies (4 atoms, 432 k-points, bands at 205 k-points): 18 s on 4 vCPUs (AMD EPYC).", "Together these used 18 vCPU-minutes."]}}